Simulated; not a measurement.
{"formula": "Ti10CoAs5", "space_group": "I422", "property": "electric field gradients and quadrupole couplings", "method": {"name": "r²SCAN", "program": "dft", "known_error": "In our tests on 74 crystals, none a known magnet or with a U, 83 quadrupole couplings lay typically 10% from the measured ones, but small ones can be far off, and in four salts with nearly degenerate d orbitals Fe's Mössbauer splittings were mostly 1.6 to 3 times too large."}, "notes": ["The gradients are for atoms at rest. Vzz is the tensor's principal value of largest size. A coupling is the size of eQVzz/h, for the isotope's tabulated quadrupole moment Q (Stone, IAEA, INDC(NDS)-0833, 2021). A site's number counts its element's sites in the structure's order.", "The gradients are those of the magnetic state, whose order, uneven filling of the orbitals or slight distortion can give a site a gradient or an asymmetry that the structure's symmetry forbids. Where it makes a site's atoms differ, the largest is given. An NQR line leaves out the hyperfine field of that order, which would split it.", "The remaining notes are on the crystal's structure and ground state.", "r²SCAN puts the magnetic metals Cr, Fe and Co too low in energy beside many of their compounds, so one that has been made can seem unstable, most of all where that element is among its competing phases.", "r²SCAN can give a metal moments that are too large, or that the real one lacks, and can choose the wrong order."], "caution": "Some of these results are doubtful; see the notes after them.", "structure": {"cell": {"a": 9.885, "c": 5.032}, "sites": [["Ti", "4c", 0, 0.5, 0], ["Ti", "16k", 0.0777, 0.2165, 0.7534], ["Co", "2a", 0, 0, 0], ["As", "2b", 0, 0, 0.5], ["As", "8j", 0.3387, 0.8387, 0.25]], "relaxed_in": "r²SCAN", "starting_structure": "a calculated one, made by putting other elements into a structure from the Materials Project or the Crystallography Open Database and relaxing it with the learned potential PET-OMat"}, "values": {"sites": {"Ti1": {"Vzz_1e21_V_per_m2": -1.15, "asymmetry": 0.18, "isotope": "49Ti", "quadrupole_coupling_size_MHz": 6.86, "highest_NQR_line_MHz": 1.47}, "Ti2": {"Vzz_1e21_V_per_m2": -3.06, "asymmetry": 0.23, "isotope": "49Ti", "quadrupole_coupling_size_MHz": 18.3, "highest_NQR_line_MHz": 3.9}, "Co": {"Vzz_1e21_V_per_m2": 5.49, "asymmetry": 0.01, "isotope": "59Co", "quadrupole_coupling_size_MHz": 55.8, "highest_NQR_line_MHz": 11.9}, "As1": {"Vzz_1e21_V_per_m2": 4.25, "asymmetry": 0.01, "Vzz_axis": "along c (towards a neighbouring Co)", "isotope": "75As", "quadrupole_coupling_size_MHz": 32.0, "highest_NQR_line_MHz": 16.0}, "As2": {"Vzz_1e21_V_per_m2": 8.7, "asymmetry": 0.94, "Vzz_axis": "at 61° to its shortest bond (to Ti)", "isotope": "75As", "quadrupole_coupling_size_MHz": 65.4, "highest_NQR_line_MHz": 37.2}}}, "ground_state": {"method": "r²SCAN", "program": "dft", "energy_above_hull_meV_per_atom": 29, "magnetic_order": "antiferromagnetic"}, "notes_on_the_results": {"notes": ["By Löwdin's projections, As1's p orbital along the axis of Vzz holds 1.31 electrons, and the two across it 1.33 each on average; As2's p orbital along the axis of Vzz holds 1.30 electrons, and the two across it 1.35 each on average. These counts move charge from anions to cations, so they compare only between sites with like neighbours, and to about 0.03 electron. In our tests an imbalance of under 0.2 electron followed the gradient poorly.", "At Ti1, Ti2 and Co, a coarser mesh of k-points may change the gradient by up to a quarter, or by 0.04 × 10²¹ V/m² where it is small.", "Where the asymmetry is near 1, Vzz's sign and axis say little.", "The remaining notes are on the crystal's structure and ground state.", "A non-collinear magnetic order, of which none was calculated, is likely to be lower."]}, "run_times": {"this_property": ["r²SCAN single point with electric field gradients, 2 runs (32 atoms, spin-polarised): 7.9 min (120 k-points) and 13 min (243 k-points) on 16 vCPUs (AMD EPYC).", "r²SCAN single point (32 atoms, 180 k-points, spin-polarised): 11 min on 16 vCPUs (AMD EPYC).", "Together these used 8.6 vCPU-hours."]}}